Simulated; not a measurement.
{"formula": "AgHg2AlTe4", "space_group": "I-42m", "property": "surface energy and band edges", "of": {"face": "(1 1 0)", "termination": "half a plane of Hg, with Te at 0.09 Å beneath it as cut"}, "method": {"name": "r²SCAN+rVV10 on a slab, with HSE06 for the band edges that are marked so", "program": "dft", "known_error": "In our tests on ten faces, ionisation energies were on average 0.4 eV off in HSE06 and 0.8 in r²SCAN, and up to 1.1 and 1.7 too low (MgO), and seven faces' affinities 0.3 and 0.4 eV off on average, and up to 0.9 and 1.2; the surface energy is untested."}, "notes": ["The cut leaves half of one plane on each side, and a face that ends in a whole plane can have very different values.", "The cut breaks 7.0 Hg–Te (2.82 Å) and 3.5 Ag–Te (2.78 Å) bonds per nm², for the two new faces together.", "The slab is bare and stoichiometric. A learned potential (PET-OMat) chose its cut and starting positions, from which r²SCAN+rVV10 relaxed it, with its middle held. A reconstruction may have been missed.", "The remaining notes are on the crystal's structure and ground state.", "The ground state's two gaps alone don't show whether spin–orbit coupling has inverted the bands.", "r²SCAN+rVV10 puts Cu's and Ag's filled d levels too high, so such a compound's gap is typically 0.6 to 1.1 eV too narrow, and can close.", "With spin–orbit coupling a gap in r²SCAN+rVV10 is usually too narrow, unless the bands are inverted, so it needn't be nearer the real one than the gap without."], "caution": "Some of these results are doubtful; see the notes after them.", "structure": {"cell": {"a": 6.433, "c": 12.531}, "sites": [["Ag", "2a", 0, 0, 0], ["Hg", "4d", 0, 0.5, 0.25], ["Al", "2b", 0, 0, 0.5], ["Te", "8i", 0.2401, 0.2401, 0.3834]], "relaxed_in": "r²SCAN+rVV10", "starting_structure": "a calculated one from the Alexandria database", "slab": {"atoms": 40, "thickness_A": 22.7, "surface_cell": {"a": 7.74, "b": 7.74, "gamma": 108.0}}}, "values": {"surface_energy_J_per_m2": 0.41, "ionisation_energy_eV": 5.25, "electron_affinity_eV": 4.71, "ionisation_energy_hse06_eV": 5.48, "electron_affinity_hse06_eV": 4.51, "gap_at_face_eV": 0.54, "tensile_surface_stress_averaged_over_directions_N_per_m": 0.3, "outer_atoms_move_out_from_slab_middle_A": {"Hg": -0.98}}, "ground_state": {"method": "r²SCAN+rVV10", "program": "dft", "energy_above_hull_meV_per_atom": 2, "magnetic_order": "none"}, "notes_on_the_results": {"notes": ["Relaxing moves Hg atoms by up to 1.3 Å, so the values are of a face that has rearranged, and may no longer end as it was cut.", "The values leave out spin–orbit coupling, which takes the crystal's gap from 0.54 to 0.33 eV, and can move both band edges. If it inverts the bands, the real face may have states that cross the gap.", "Another cut of this face gives 0.35 J/m², as the mean of its two sides."]}, "run_times": {"this_property": ["The learned potential PET-OMat, first guess at the structure, which DFT may not use (8 atoms): 7 s on 4 vCPUs (Intel Xeon).", "The learned potential PET-OMat, screening and relaxations of candidate slabs, 3 runs (at most 128 atoms): from 62 s (1 face) to 4.3 min (13 faces) on 16 vCPUs, summing to 6.5 min.", "r²SCAN+rVV10 relaxation in a fixed cell, 7 runs (cell with vacuum): from 24 s (16 atoms, 16 k-points, 6 steps) to 1.7 min (48 atoms, 8 k-points, 6 steps) on 16 vCPUs (AMD EPYC), summing to 6.6 min.", "r²SCAN+rVV10 single point, 5 runs: from 18 s (8 atoms, 128 k-points) to 41 s (16 atoms, 60 k-points) on 4 vCPUs (AMD EPYC), summing to 2.4 min.", "r²SCAN+rVV10 single point, 9 runs (cell with vacuum): from 18 s (24 atoms, 9 k-points) to 80 s (48 atoms, 10 k-points) on 16 vCPUs (AMD EPYC), summing to 5.6 min.", "r²SCAN+rVV10 single point with band energies, 3 runs (cell with vacuum): from 34 s (24 atoms, 25 k-points, bands at 16 k-points) to 1.9 min (40 atoms, 16 k-points, bands at 20 k-points) on 16 vCPUs (AMD EPYC), summing to 3.5 min.", "r²SCAN+rVV10 single point with band energies (8 atoms, 75 k-points, bands at 1 k-point): 11 s on 4 vCPUs (AMD EPYC).", "HSE06 single point with band energies (8 atoms, 75 k-points, bands at 2 k-points): 50 s on 16 vCPUs (AMD EPYC).", "HSE06 single point, 4 runs: from 39 s (8 atoms, 75 k-points) to 15 min (24 atoms, 9 k-points, cell with vacuum) on 16 vCPUs (AMD EPYC), summing to 30 min.", "Together these used 14 vCPU-hours.", "These runs were for 4 cuts of its faces together."]}}